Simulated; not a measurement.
{"formula": "Ba2Pd6AlAs", "space_group": "R-3m", "property": "relaxed structure and formation energy", "method": {"name": "r²SCAN", "program": "dft", "known_error": "On alloys and other crystals with few anions or none in our tests, it missed measured formation enthalpies by 0.05 eV per atom and volumes by 1.5% on average. Its competing phases and elements may have used any of our builds. Put on one zero, their energies agreed within 0.13 meV per atom in nine of ten, but about one magnetic run in fifty ended in another state."}, "notes": ["A learned potential took the relaxation's first steps, and DFT finished it. No distortion of lower symmetry was looked for, except any that an order of spins or orbitals brings, so the crystal may be unstable against one.", "The hull is built from a list of measured and predicted phases of these elements, in the same method. Most of those were relaxed by a learned potential and then loosely by DFT, which in a few left the potential's cell as it was.", "In our tests the cohesive energies of 22 transition metals missed by 0.4 eV per atom on average, and a compound carries its elements' errors in proportion.", "Our list of phases has no other structure of this formula, so none was compared."], "caution": "Some of these results are doubtful; see the notes after them.", "structure": {"cell": {"a": 6.682, "c": 17.016}, "sites": [["Ba", "6c", 0, 0, 0.2838], ["Pd", "18h", 0.1356, 0.8644, 0.1142], ["Al", "3a", 0, 0, 0], ["As", "3b", 0, 0, 0.5]], "relaxed_in": "r²SCAN", "before_relaxation": {"source": "a calculated one from the Alexandria database", "space_group": "R-3m", "cell": {"a": 6.738, "c": 17.207}, "sites": [["Ba", "6c", 0, 0, 0.2836], ["Pd", "18h", 0.1362, 0.8638, 0.1137], ["Al", "3a", 0, 0, 0], ["As", "3b", 0, 0, 0.5]]}}, "values": {"formation_energy_eV_per_atom": -0.727, "energy_above_hull_meV_per_atom": 68, "cohesive_energy_eV_per_atom": 4.24, "band_gap_eV": 0.0, "states_at_fermi_level_per_eV_per_atom": 0.11, "unenhanced_sommerfeld_coefficient_mJ_per_K2_per_mol_of_atoms": 0.26, "density_g_per_cm3": 7.68, "volume_Å3_per_atom": 21.93, "magnetic_order": "none", "dimensions_of_bonding": 3, "is_polar": false, "nearest_neighbours_Å": {"Pd–As": 2.46, "Pd–Al": 2.5, "Ba–Pd": 3.29}, "neighbours": {"Ba": "12 Pd (3 at 3.29, 6 at 3.54 and 3 at 3.61 Å), 1 As at 3.68 Å, 3 Al at 3.95 Å and 3 Ba at 4.21 Å [3 more As at 4.34 Å]", "Pd": "1 As at 2.46 Å, 1 Al at 2.50 Å, 4 Pd (2 at 2.72 and 2 at 2.90 Å) and 4 Ba (1 at 3.29, 2 at 3.54 and 1 at 3.61 Å)", "Al": "6 Pd at 2.50 Å", "As": "6 Pd at 2.46 Å and 2 Ba at 3.68 Å"}, "lowest_mixture_of_other_formulas": [{"formula": "Pd2Al", "space_group": "Pnma", "share_of_atoms": 0.3, "formation_energy_eV_per_atom": -0.828, "structure_is_from": "the Materials Project"}, {"formula": "BaPd2", "space_group": "Fd-3m", "share_of_atoms": 0.3, "formation_energy_eV_per_atom": -0.648, "structure_is_from": "the Materials Project"}, {"formula": "BaPd3As", "space_group": "I4_1md", "share_of_atoms": 0.25, "formation_energy_eV_per_atom": -0.769, "structure_is_by_analogy": true}, {"formula": "BaPdAs", "space_group": "P-6m2", "share_of_atoms": 0.15, "formation_energy_eV_per_atom": -1.069, "structure_is_from": "the Materials Project"}], "energy_above_that_mixture_meV_per_atom": 68}, "notes_on_the_results": {"notes": ["The states at the Fermi level are averaged over about 0.1 eV. Its bands overlap so little that this average may be what gives it most of them, so they and the Sommerfeld coefficient are only rough.", "The formation energy is relative to bcc Ba, fcc Pd (ferromagnetic in r²SCAN, unlike the real metal; the moments lower that metal by about 10 meV per Pd atom), fcc Al and black As (not its usual form).", "No lower state came from starting with parallel spins.", "It has no gap, as the valence and conduction bands overlap, by at least 0.08 eV.", "Its bands, in r²SCAN, touch or overlap only slightly, and that functional can close a real gap."]}, "run_times": {"relaxation_and_ground_state": ["The learned potential PET-MAD, first guess at the structure, which DFT may not use (10 atoms): 15 s on 4 vCPUs (AMD EPYC).", "r²SCAN single point, 5 runs (10 atoms): from 10 s (162 k-points, light settings) to 24 s (162 k-points, spin-polarised, light settings) on 4 vCPUs (AMD EPYC), summing to 83 s.", "r²SCAN relaxation (10 atoms, 6×6×6 k-mesh, 4 steps): 12 s on 16 vCPUs (AMD EPYC).", "r²SCAN single point with band energies, 2 runs (10 atoms, 6×6×6 k-mesh): 8 s (bands at 113 k-points) and 18 s (bands at 362 k-points) on 16 vCPUs (AMD EPYC).", "r²SCAN single point with band energies (10 atoms, 6×6×6 k-mesh, bands at 27 k-points): 23 s on 4 vCPUs (AMD EPYC).", "Together these used 18 vCPU-minutes."]}}